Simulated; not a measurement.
{"material": "amorphous Si₅₂B₂₄P₁₇Zn₇ oxide", "nominal_atomic_percent": {"B": 8.29, "O": 65.46, "P": 5.87, "Si": 17.96, "Zn": 2.42}, "how_its_cells_were_made": "The learned potential PET-MAD-S 1.6 cooled 6 melts of about 99 atoms (starting temperature 3800 to 4500 K) at 110 to 120 K/ps, with its pressure corrected to DFT's, to 45% of their starting temperature, and then to 300 K in a few ps. VASP, in r²SCAN+rVV10 without spin, then relaxed each glass's atoms and volume at 0 K. Springs kept the hot anions from pairing. So fast a quench leaves more disorder than a real glass has, and the composition may really crystallise or unmix.", "cell": "Number 4 of 6. One cell's values scatter about the glass's.", "atoms_in_the_cell": {"B": 9, "O": 65, "P": 5, "Si": 18, "Zn": 3}, "structure": {"method": "A learned potential's quench, last relaxed in r²SCAN+rVV10 by our DFT code.", "cubic_cell_side_angstrom": 11.345, "positions_angstrom": {"B": [[5.49, 0.69, 1.81], [7.23, 2.61, 2.06], [3.07, 0.57, 1.94], [9.38, 2.76, 3.29], [8.68, 10.33, 3.78], [8.16, 0.79, 7.75], [9.46, 7.88, 9.31], [0.71, 3.06, 7.47], [4.33, 1.77, 7.5]], "O": [[6.8, 5.6, 3.64], [11.17, 7.12, 0.29], [2.85, 7.97, 1.72], [9.83, 3.07, 4.65], [4.25, 1.27, 1.91], [3.63, 4.7, 9.77], [0.09, 5.02, 4.31], [7.22, 9.39, 0.59], [5.08, 6.69, 7.66], [10.88, 4.76, 10.89], [9.45, 0.77, 7.25], [7.95, 0.97, 9.1], [8.97, 11.28, 0.03], [2.87, 9.95, 6.29], [10.32, 2.58, 2.37], [4.93, 2.5, 6.5], [4.16, 6.12, 0.51], [0.74, 9.42, 1.52], [1.19, 0.13, 4.95], [2.43, 9.58, 3.69], [4.98, 3.61, 4.01], [1.02, 5.19, 1.54], [6.59, 1.45, 1.67], [0.57, 1.71, 7.48], [7.11, 0.67, 6.91], [0.04, 3.8, 6.47], [3.45, 4.84, 7.15], [5.48, 10.27, 5.81], [6.36, 7.61, 9.63], [9.95, 7.04, 4.89], [7.1, 3.74, 1.32], [11.27, 7.41, 2.86], [3.64, 7.4, 9.65], [9.04, 9.2, 9.13], [8.42, 10.78, 2.52], [8.74, 6.85, 9.8], [6.93, 5.15, 9.68], [5.95, 1.17, 4.54], [7.88, 10.67, 4.81], [0.55, 8.92, 5.41], [4.75, 9.27, 8.12], [5.59, 10.65, 1.9], [1.01, 2.72, 4.46], [9.61, 8.88, 1.13], [1.48, 3.74, 8.34], [4.87, 9.5, 11.04], [3.35, 1.62, 4.73], [1.68, 6.06, 10.59], [11.32, 10.46, 8.02], [9.76, 9.53, 3.97], [2.97, 10.68, 1.41], [10.69, 7.75, 8.66], [8.89, 2.57, 10.96], [5.08, 5.65, 5.54], [3.75, 2.49, 8.5], [4.23, 0.43, 7.56], [10.55, 1.06, 9.62], [8.04, 2.59, 3.18], [5.43, 8.18, 1.83], [4.27, 6.09, 3.09], [3.07, 7.13, 6.13], [1.98, 1.12, 2.58], [9.51, 5.44, 2.58], [9.61, 9.03, 6.56], [7.25, 6.55, 0.42]], "P": [[11.23, 3.64, 4.93], [4.08, 6.18, 6.57], [7.28, 6.52, 10.27], [0.53, 5.7, 0.25], [5.7, 9.44, 0.9]], "Si": [[6.62, 0.03, 5.49], [2.24, 9.41, 2.1], [3.29, 6.09, 10.51], [10.84, 0.67, 8.09], [4.94, 7.84, 8.82], [10.28, 9.21, 8.0], [10.47, 6.19, 3.58], [1.88, 1.37, 4.17], [11.02, 8.21, 1.48], [8.6, 10.12, 1.06], [5.33, 5.23, 3.99], [4.82, 2.29, 4.9], [9.07, 1.12, 10.3], [1.77, 9.93, 5.12], [3.09, 3.96, 8.46], [4.31, 10.28, 6.94], [4.19, 7.07, 1.83], [10.32, 8.59, 5.17]], "Zn": [[7.69, 5.56, 2.03], [7.42, 3.74, 10.8], [10.3, 3.54, 0.82]]}}, "density": {"method": "The volume that VASP's r²SCAN+rVV10 gave after the learned potential's quench.", "known_error": "It was 4% from the measured density (root mean square) in 45 oxide glasses and dense films.", "g_per_cm3": 2.27}, "thermal_conductivity": {"method": "Calculated by the harmonic theory of Allen and Feldman, in r²SCAN+rVV10 without spin, by our plane-wave PAW DFT code. That relaxed the cell's atoms again at its volume, to 0.003 eV/Å, and found its force constants by perturbation theory, at 500 eV and Γ. They were interpolated to 4×4×4 wavevectors, with the long-ranged forces of the Born charges. A mode's diffusivity sums its couplings to the others by the heat flux, and we gave that sum's delta function a Gaussian's standard deviation of 1.6 meV, which is four spacings of the lower half of the modes. The modes have Bose–Einstein statistics, and the structure is frozen at every temperature. Anharmonicity, the long free paths of sound waves, any electrons' heat and a film's interfaces are left out.", "known_error": "It usually reads low, and it failed its check on films. For about 55 bulk oxide glasses at room temperature, it gave a median 0.8 of the measured value, and 0.65 to 1.1 for eight in ten. About a quarter of those were measured as diffusivities, which we multiplied by our own heat capacities. For 19 oxide and nitride films the median was 0.8 too, but that range was 0.5 to 1.6, and it predicted the changes between one laboratory's films no better than assuming none. In–Zn and In–Ga–Zn oxides read 0.45 to 0.75, and no oxide of Hf or Zr could be checked. Other temperatures are nearly unchecked, and the cold values can be much lower still, as Si₃N₄'s was at 100 K.", "at_300_k_w_per_m_k": 0.683, "along_x_y_and_z_at_300_k_w_per_m_k": [0.609, 0.778, 0.663], "by_temperature_w_per_m_k": {"100 K": 0.364, "150 K": 0.483, "200 K": 0.569, "250 K": 0.634, "300 K": 0.683, "400 K": 0.755, "500 K": 0.802, "600 K": 0.835}}, "dielectric_response": {"method": "Perturbation theory in r²SCAN+rVV10 by our DFT code, on a shifted 2×2×2 mesh, with the ions' part from the harmonic modes at Γ. One soft mode can dominate that part in a cell.", "known_error": "These weren't themselves checked against measurements. In 356 oxide cells both constants were a median 2% above those of a method in VASP, whose static constant erred by about 25% against measured oxides. That one was 1.6 to 1.8 times too high for five of nine films with much La or Zr, and only 0.4 to 0.6 of the four highest measured constants, those of Nb₂O₅, SrTa₂O₆, LaLuO₃ and a bismuth borate.", "electronic_dielectric_constant": 2.18, "static_dielectric_constant": 4.3, "mean_born_charges_e": {"B": 2.22, "O": -1.57, "P": 3.46, "Si": 3.28, "Zn": 1.85}}, "run_times": ["r²SCAN+rVV10 relaxation, perturbation theory with a field and Allen–Feldman sums in our DFT code (100 atoms): 470 s on 16 vCPUs (AMD EPYC)."]}